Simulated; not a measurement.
{"formula": "AgCuScCl6", "space_group": "C2/c", "property": "relaxed structure and formation energy", "method": {"name": "r²SCAN+U (U = 3 eV on Cu)", "program": "dft", "known_error": "On oxides, oxysalts and halides of mono- and divalent Cu in our tests, each left out of the fit of its elements' energies, it missed measured formation enthalpies by 0.02 eV per atom on average. Its competing phases and elements may have used any of our builds. Put on one zero, their energies agreed within 0.13 meV per atom in nine of ten, but about one magnetic run in fifty ended in another state."}, "notes": ["A learned potential took the relaxation's first steps, and DFT finished it. No distortion of lower symmetry was looked for, except any that an order of spins or orbitals brings, so the crystal may be unstable against one.", "The hull is built from a list of measured and predicted phases of these elements, in the same method. Most of those were relaxed by a learned potential and then loosely by DFT, which in a few left the potential's cell as it was.", "The energies of the metals with a U, and of O₂, F₂ and Cl₂, each have a shift that is fitted to measured formation enthalpies.", "A label such as Cl1 counts that element's sites, in the structure's order.", "The formation energy is relative to fcc Ag, Cu's fitted energy, hcp Sc (ferromagnetic in r²SCAN, unlike the real metal; the moments lower that metal by about 40 meV per Sc atom) and Cl₂'s fitted energy.", "Our list of phases has no other structure of this formula, so none was compared.", "In our tests on five chlorides and bromides, the gap in r²SCAN with a U was up to 1.5 eV too narrow.", "r²SCAN+U can choose the wrong magnetic order, or give one to a crystal that really has none.", "Where Cu is beyond divalent, the gap and the moments can be false: r²SCAN with a U gave both to LaCuO₃, whose films are paramagnetic metals (Wang et al., arXiv:2504.07369, 2025).", "With a U, an order of the d orbitals can distort a crystal far more than it really does."], "caution": "Some of these results are doubtful; see the notes after them.", "values": {"formation_energy_eV_per_atom": -1.445, "energy_above_hull_meV_per_atom": 24, "band_gap_eV": 0.77, "gap_is_direct": false, "least_direct_gap_eV": 0.84, "density_g_per_cm3": 3.41, "volume_Å3_per_atom": 23.23, "magnetic_order": "antiferromagnetic", "kind_of_order_is_decided_in_this_method": true, "net_moment_μB_per_formula_unit": 0.0, "dimensions_of_bonding": 3, "is_polar": false, "nearest_neighbours_Å": {"Cu–Cl": 2.32, "Sc–Cl": 2.43, "Ag–Cl": 2.57}, "neighbours": {"Ag": "6 Cl (2 at 2.57, 2 at 2.84 and 2 at 2.90 Å) [AgCl₆ octahedron, uneven bonds]", "Cu": "6 Cl (2 at 2.32, 2 at 2.33 and 2 at 2.75 Å) [CuCl₆ octahedron, uneven bonds, angles 84 to 94°]", "Sc": "6 Cl (2 at 2.43 and 4 at 2.53 Å) [ScCl₆ octahedron, angles 79 to 99°]", "Cl1": "1 Cu at 2.32 Å, 1 Sc at 2.53 Å (Cu–Cl–Sc 96°) and 1 Ag at 2.84 Å", "Cl2": "1 Sc at 2.43 Å, 1 Ag at 2.57 Å and 1 Cu at 2.75 Å", "Cl3": "1 Cu at 2.33 Å, 1 Sc at 2.53 Å (Cu–Cl–Sc 98°) and 1 Ag at 2.90 Å"}, "shortest_distances_of_other_pairs_Å": {"Cu–Sc": 3.61}, "lowest_mixture_of_other_formulas": [{"formula": "ScCl3", "space_group": "R-3", "share_of_atoms": 0.444, "formation_energy_eV_per_atom": -2.428, "structure_is_from": "the Materials Project"}, {"formula": "CuCl2", "space_group": "C2/m", "share_of_atoms": 0.333, "formation_energy_eV_per_atom": -0.75, "structure_is_from": "the Materials Project"}, {"formula": "AgCl", "space_group": "Fm-3m", "share_of_atoms": 0.222, "formation_energy_eV_per_atom": -0.63, "structure_is_from": "the Materials Project"}], "energy_above_that_mixture_meV_per_atom": 24}, "structure": {"cell": {"a": 6.551, "b": 10.603, "c": 12.051, "beta": 92.36}, "sites": [["Ag", "4a", 0, 0, 0], ["Cu", "4e", 0, 0.341, 0.25], ["Sc", "4e", 0, 0.6816, 0.25], ["Cl", "8f", 0.1331, 0.4983, 0.3659], ["Cl", "8f", 0.1633, 0.1688, 0.8782], ["Cl", "8f", 0.1735, 0.1874, 0.3556]], "relaxed_in": "r²SCAN+U (U = 3 eV on Cu)", "before_relaxation": {"source": "a calculated one from the Alexandria database", "space_group": "P-31c", "cell": {"a": 6.344, "c": 12.053}, "sites": [["Ag", "2b", 0, 0, 0], ["Cu", "2c", "1/3", "2/3", 0.25], ["Sc", "2d", "2/3", "1/3", 0.25], ["Cl", "12i", 0.0054, 0.3574, 0.1335]]}}, "notes_on_the_results": {"notes": ["The crystal's relaxation began in space group P-31c with 18 atoms in the primitive cell, and didn't keep that symmetry.", "Through its 6 Cl, Ag shares corners with 6 Cu and 6 Sc. Through its 6 Cl, Cu shares edges with 3 Sc, and corners with 6 Ag. Through its 6 Cl, Sc shares edges with 3 Cu, and corners with 6 Ag.", "Occupations of the d shells' natural orbitals, out of 1 for each spin, with U = 3 eV on Cu: Cu, majority 1.00 × 3, 0.99 × 2 and minority 1.00 × 3, 0.99, 0.47.", "The electrons with a U may settle in several states, and this is the lowest that a search found in this cell. The orbitals with a U have less symmetry than the starting structure, and the atoms were free to follow.", "The band gap is indirect, from the zone-boundary point k = (0, 1, 0.5) to the zone-boundary point k = (0.5, 0.5, 0). The least direct gap lies at the zone-boundary point k = (0, 1, 0.5). Here k is in the reciprocal axes of the conventional cell."]}, "run_times": {"relaxation_and_ground_state": ["The learned potential PET-MAD, first guess at the structure, which DFT may not use (18 atoms): 11 s on 4 vCPUs (Intel Xeon).", "r²SCAN+U single point (18 atoms, 32 k-points, spin-polarised): 18 s on 4 vCPUs (AMD EPYC).", "r²SCAN+U search for the lowest filling of the orbitals, 3 runs (18 atoms, 12 k-points, spin-polarised, light settings): 24 s to 3.7 min each on 4 vCPUs (AMD EPYC), summing to 4.9 min.", "r²SCAN+U single point, 15 runs (18 atoms): from 9 s (32 k-points, light settings) to 31 s (32 k-points, spin-polarised) on 4 vCPUs (AMD EPYC), summing to 5.0 min.", "r²SCAN+U single point, 10 runs (spin-polarised): from 9 s (18 atoms, 32 k-points, light settings) to 66 s (18 atoms, 128 k-points) on 16 vCPUs, summing to 5.9 min.", "r²SCAN+U relaxation, 5 runs (18 atoms, spin-polarised): from 47 s (48 k-points, 9 steps) to 82 s (108 k-points, 2 steps) on 16 vCPUs, summing to 5.2 min.", "r²SCAN+U single point with band energies, 3 runs (18 atoms, 108 k-points, spin-polarised): from 41 s (bands at 15 k-points) to 2.3 min (bands at 179 k-points) on 16 vCPUs, summing to 4.7 min.", "Together these used 4.9 vCPU-hours."]}}